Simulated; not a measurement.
{"formula": "NiFe2V3(PO4)6", "space_group": "P1", "property": "electric field gradients and quadrupole couplings", "method": {"name": "r²SCAN+U (U = 2.4 eV on Ni, 2.5 eV on Fe and 1 eV on V)", "program": "our DFT code", "known_error": "In our tests on 74 crystals, none a known magnet or with a U, 83 quadrupole couplings lay typically 10% from the measured ones, but small ones can be far off, and in four salts with nearly degenerate d orbitals Fe's Mössbauer splittings were mostly 1.6 to 3 times too large."}, "notes": ["The gradients are for atoms at rest. Vzz is the tensor's principal value of largest size. A coupling is the size of eQVzz/h, for the isotope's tabulated quadrupole moment Q (Stone, IAEA, INDC(NDS)-0833, 2021). A site's number counts its element's sites in the structure's order.", "The gradient at Ni is less sure than the known error says. In our repeats of gradients over 0.3 × 10²¹ V/m² that passed our other checks, our DFT code's and VASP's sizes differed by over a quarter at 17 of 48 sites of Ni and 12 of 44 of Ir, against 4% of all others.", "The gradients are those of the magnetic state, whose order, uneven filling of the orbitals or slight distortion can give a site a gradient or an asymmetry that the structure's symmetry forbids. Where it makes a site's atoms differ, the largest is given. An NQR line leaves out the hyperfine field of that order, which would split it.", "The remaining notes are on the crystal's structure and ground state.", "In our tests on oxides, the gap in r²SCAN with a U missed measured ones by 0.5 eV on average, and was about as often too wide as too narrow.", "r²SCAN+U can choose the wrong magnetic order, or give one to a crystal that really has none.", "With a U, an order of the d orbitals can distort a crystal far more than it really does."], "caution": "Some of these results are doubtful; see the notes after them.", "structure": {"cell": {"a": 8.345, "b": 8.426, "c": 8.431, "alpha": 60.79, "beta": 61.11, "gamma": 61.13}, "sites": [["Ni", "1a", 0, 0, 0], ["Fe", "1a", 0.3618, 0.3612, 0.3599], ["Fe", "1a", 0.8625, 0.8615, 0.8606], ["V", "1a", 0.2165, 0.2134, 0.2152], ["V", "1a", 0.5043, 0.5044, 0.5031], ["V", "1a", 0.7189, 0.7163, 0.7171], ["P", "1a", 0.1085, 0.3994, 0.8153], ["P", "1a", 0.3197, 0.9007, 0.6065], ["P", "1a", 0.4026, 0.8169, 0.1059], ["P", "1a", 0.607, 0.3188, 0.9018], ["P", "1a", 0.8153, 0.1073, 0.3997], ["P", "1a", 0.9036, 0.6065, 0.32], ["O", "1a", 0.0556, 0.2432, 0.8383], ["O", "1a", 0.1024, 0.4449, 0.3052], ["O", "1a", 0.126, 0.9021, 0.764], ["O", "1a", 0.1694, 0.3608, 0.9808], ["O", "1a", 0.2465, 0.8402, 0.0513], ["O", "1a", 0.2705, 0.4355, 0.617], ["O", "1a", 0.3062, 0.097, 0.4429], ["O", "1a", 0.3622, 0.9824, 0.167], ["O", "1a", 0.3773, 0.7458, 0.5261], ["O", "1a", 0.4339, 0.6204, 0.2705], ["O", "1a", 0.4437, 0.3023, 0.0991], ["O", "1a", 0.4813, 0.8625, 0.6728], ["O", "1a", 0.5263, 0.374, 0.7465], ["O", "1a", 0.6019, 0.8062, 0.9426], ["O", "1a", 0.6165, 0.2697, 0.4316], ["O", "1a", 0.6704, 0.4814, 0.864], ["O", "1a", 0.7493, 0.5223, 0.3756], ["O", "1a", 0.7651, 0.1271, 0.906], ["O", "1a", 0.8072, 0.9422, 0.5961], ["O", "1a", 0.8417, 0.055, 0.2427], ["O", "1a", 0.8627, 0.6695, 0.4828], ["O", "1a", 0.902, 0.7666, 0.13], ["O", "1a", 0.944, 0.5972, 0.8033], ["O", "1a", 0.9821, 0.1704, 0.3601]], "relaxed_in": "r²SCAN+U (U = 2.4 eV on Ni, 2.5 eV on Fe and 1 eV on V)", "starting_structure": "a calculated one from the Materials Project"}, "values": {"sites": {"Ni": {"Vzz_1e21_V_per_m2": 1.2, "asymmetry": 0.49, "isotope": "61Ni", "quadrupole_coupling_size_MHz": 4.7, "highest_NQR_line_MHz": 2.44}, "Fe1": {"Vzz_1e21_V_per_m2": 21.7, "asymmetry": 0.28}, "Fe2": {"Vzz_1e21_V_per_m2": 20.9, "asymmetry": 0.35}, "V1": {"Vzz_1e21_V_per_m2": -10.2, "asymmetry": 0.39, "Vzz_axis": "at 61° to its shortest bond (to O)", "isotope": "51V", "quadrupole_coupling_size_MHz": 12.8, "highest_NQR_line_MHz": 2.7}, "V2": {"Vzz_1e21_V_per_m2": -10.2, "asymmetry": 0.21, "Vzz_axis": "at 60° to its shortest bond (to O)", "isotope": "51V", "quadrupole_coupling_size_MHz": 12.8, "highest_NQR_line_MHz": 2.73}, "V3": {"Vzz_1e21_V_per_m2": -10.6, "asymmetry": 0.09, "Vzz_axis": "at 59° to its shortest bond (to O)", "isotope": "51V", "quadrupole_coupling_size_MHz": 13.3, "highest_NQR_line_MHz": 2.85}, "P1": {"Vzz_1e21_V_per_m2": -3.39, "asymmetry": 0.14}, "P2": {"Vzz_1e21_V_per_m2": -2.04, "asymmetry": 0.9}, "P3": {"Vzz_1e21_V_per_m2": -3.46, "asymmetry": 0.2}, "P4": {"Vzz_1e21_V_per_m2": -2.43, "asymmetry": 0.62}, "P5": {"Vzz_1e21_V_per_m2": -3.57, "asymmetry": 0.27}, "P6": {"Vzz_1e21_V_per_m2": -2.57, "asymmetry": 0.67}, "O1": {"Vzz_1e21_V_per_m2": 9.2, "asymmetry": 0.15, "isotope": "17O", "quadrupole_coupling_size_MHz": 5.69, "highest_NQR_line_MHz": 1.7}, "O2": {"Vzz_1e21_V_per_m2": 9.2, "asymmetry": 0.79, "isotope": "17O", "quadrupole_coupling_size_MHz": 5.69, "highest_NQR_line_MHz": 1.56}, "O3": {"Vzz_1e21_V_per_m2": 9.79, "asymmetry": 0.46, "isotope": "17O", "quadrupole_coupling_size_MHz": 6.06, "highest_NQR_line_MHz": 1.75}, "O4": {"Vzz_1e21_V_per_m2": 10.2, "asymmetry": 0.29, "isotope": "17O", "quadrupole_coupling_size_MHz": 6.34, "highest_NQR_line_MHz": 1.87}, "O5": {"Vzz_1e21_V_per_m2": 9.23, "asymmetry": 0.18, "isotope": "17O", "quadrupole_coupling_size_MHz": 5.71, "highest_NQR_line_MHz": 1.7}, "O6": {"Vzz_1e21_V_per_m2": 9.3, "asymmetry": 0.55, "isotope": "17O", "quadrupole_coupling_size_MHz": 5.76, "highest_NQR_line_MHz": 1.64}, "O7": {"Vzz_1e21_V_per_m2": 9.17, "asymmetry": 0.68, "isotope": "17O", "quadrupole_coupling_size_MHz": 5.68, "highest_NQR_line_MHz": 1.58}, "O8": {"Vzz_1e21_V_per_m2": 10.3, "asymmetry": 0.31, "isotope": "17O", "quadrupole_coupling_size_MHz": 6.37, "highest_NQR_line_MHz": 1.88}, "O9": {"Vzz_1e21_V_per_m2": 9.92, "asymmetry": 0.21, "isotope": "17O", "quadrupole_coupling_size_MHz": 6.14, "highest_NQR_line_MHz": 1.83}, "O10": {"Vzz_1e21_V_per_m2": 9.36, "asymmetry": 0.54, "isotope": "17O", "quadrupole_coupling_size_MHz": 5.8, "highest_NQR_line_MHz": 1.65}, "O11": {"Vzz_1e21_V_per_m2": 9.19, "asymmetry": 0.69, "isotope": "17O", "quadrupole_coupling_size_MHz": 5.69, "highest_NQR_line_MHz": 1.58}, "O12": {"Vzz_1e21_V_per_m2": 10.2, "asymmetry": 0.19, "isotope": "17O", "quadrupole_coupling_size_MHz": 6.28, "highest_NQR_line_MHz": 1.87}, "O13": {"Vzz_1e21_V_per_m2": 9.88, "asymmetry": 0.2, "isotope": "17O", "quadrupole_coupling_size_MHz": 6.12, "highest_NQR_line_MHz": 1.82}, "O14": {"Vzz_1e21_V_per_m2": 9.13, "asymmetry": 0.69, "isotope": "17O", "quadrupole_coupling_size_MHz": 5.65, "highest_NQR_line_MHz": 1.57}, "O15": {"Vzz_1e21_V_per_m2": 9.4, "asymmetry": 0.65, "isotope": "17O", "quadrupole_coupling_size_MHz": 5.82, "highest_NQR_line_MHz": 1.63}, "O16": {"Vzz_1e21_V_per_m2": 10.2, "asymmetry": 0.21, "isotope": "17O", "quadrupole_coupling_size_MHz": 6.33, "highest_NQR_line_MHz": 1.88}, "O17": {"Vzz_1e21_V_per_m2": 9.75, "asymmetry": 0.17, "isotope": "17O", "quadrupole_coupling_size_MHz": 6.03, "highest_NQR_line_MHz": 1.8}, "O18": {"Vzz_1e21_V_per_m2": 9.68, "asymmetry": 0.44, "isotope": "17O", "quadrupole_coupling_size_MHz": 5.99, "highest_NQR_line_MHz": 1.73}, "O19": {"Vzz_1e21_V_per_m2": 9.14, "asymmetry": 0.61, "isotope": "17O", "quadrupole_coupling_size_MHz": 5.66, "highest_NQR_line_MHz": 1.6}, "O20": {"Vzz_1e21_V_per_m2": 9.2, "asymmetry": 0.19, "isotope": "17O", "quadrupole_coupling_size_MHz": 5.69, "highest_NQR_line_MHz": 1.7}, "O21": {"Vzz_1e21_V_per_m2": 10.3, "asymmetry": 0.22, "isotope": "17O", "quadrupole_coupling_size_MHz": 6.38, "highest_NQR_line_MHz": 1.9}, "O22": {"Vzz_1e21_V_per_m2": 9.66, "asymmetry": 0.44, "isotope": "17O", "quadrupole_coupling_size_MHz": 5.98, "highest_NQR_line_MHz": 1.73}, "O23": {"Vzz_1e21_V_per_m2": 9.07, "asymmetry": 0.59, "isotope": "17O", "quadrupole_coupling_size_MHz": 5.62, "highest_NQR_line_MHz": 1.59}, "O24": {"Vzz_1e21_V_per_m2": 10.1, "asymmetry": 0.23, "isotope": "17O", "quadrupole_coupling_size_MHz": 6.23, "highest_NQR_line_MHz": 1.85}}}, "ground_state": {"method": "r²SCAN+U", "program": "our DFT code", "energy_above_hull_meV_per_atom": 37, "magnetic_order": "ferrimagnetic", "kind_of_order_is_decided_in_this_method": false}, "notes_on_the_results": {"notes": ["By Löwdin's projections, V1's d orbitals hold 3.06 electrons, and dxy + dx²−y² − (dxz + dyz)/2 − dz² is −0.59, with z along the axis of Vzz; V2's d orbitals hold 3.08 electrons, and dxy + dx²−y² − (dxz + dyz)/2 − dz² is −0.61, with z along the axis of Vzz; V3's d orbitals hold 3.06 electrons, and dxy + dx²−y² − (dxz + dyz)/2 − dz² is −0.62, with z along the axis of Vzz. These counts move charge from anions to cations, so they compare only between sites with like neighbours, and to about 0.03 electron. A positive imbalance makes Vzz more positive, but uneven p orbitals, which aren't counted, often outweigh it.", "Where the asymmetry is near 1, Vzz's sign and axis say little.", "The remaining notes are on the crystal's structure and ground state.", "The crystal's structure is within 0.1 Å of space group R3.", "The crystal's relaxation began in space group R3 with 36 atoms in the primitive cell, and didn't keep that symmetry.", "The magnetic order is undecided, since the lowest states are too close to rank with confidence.", "The gap depends on the order: in r²SCAN+U and on the same k-points, another state, with opposed spins and no net moment, has a gap that is 0.07 eV narrower.", "The electrons with a U may settle in several states, and this is the lowest that a search found in this cell."]}, "run_times": {"this_property": ["Our DFT code, r²SCAN+U single point with electric field gradients (36 atoms, 144 k-points, spin-polarised): 5.8 min on 16 vCPUs (AMD EPYC).", "Our DFT code, r²SCAN+U single point (36 atoms, 144 k-points, spin-polarised): 5.6 min on 16 vCPUs (AMD EPYC).", "Together these used 3.0 vCPU-hours."]}}